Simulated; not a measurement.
{"formula": "Gd2Pt4ZnSi3", "space_group": "P-4m2", "property": "orbital make-up of the electronic states", "method": {"name": "r²SCAN, with Löwdin's projections of the states", "program": "our DFT code", "known_error": "In our tests on 61 crystals, our DFT code and VASP agreed within 0.05 eV on a centre and 1 point on a share nine times in ten, but another choice of orbitals often changes a share by 10 to 60% of itself, and typically moves a centre by 0.1 eV, or by 0.3 for an early metal's d and 0.7 for a metal's p."}, "notes": ["Our DFT code projects the states on free atoms' orbitals, made orthogonal by Löwdin's method, and our own script averages over energy, so counts and shares are approximate.", "A shell's centre is the mean energy of the middle 80% of its filled states, over all its element's atoms, and its marks are the means around their 10% and 90% points. Its count includes its share of the bonds, so a formally empty shell has one too.", "In our tests against measurement (in arXiv:1505.05245 and arXiv:2007.11150), r²SCAN put the d states of Zn and Cd 1.6 to 3.2 eV too high.", "r²SCAN puts Gd's filled 4f states about 3 eV too high, and its empty ones too low.", "Energies are from the Fermi level, and states are counted down to −12 eV, or −17 for Gd 5d, Zn 3d and Si 3p. A shell may have gaps between its marks, so its centre is a mean and needn't be a level. Weight in a distant band can pull a mark far out, and the centre too.", "Densities of states are of both spins, and are converged to about 5%, except beside narrow peaks and in dips. Those at the Fermi level are averaged over about 0.1 eV, so beside a steep edge they take in its tail.", "The rest of the states lies in shells that aren't named, such as most elements' outer s, or in no orbital, as between the atoms. Most metals' empty p shells aren't projected on, so their neighbours' counts and shares take in part of that weight.", "The d shell of Gd is wide enough to take in part of the neighbours' states, so its weight in the filled states and at the Fermi level can be too high.", "These states are calculated without spin–orbit coupling, which would split Gd 4f and Pt 5d.", "The remaining notes are on the crystal's structure and ground state.", "r²SCAN can choose the wrong magnetic order in a metal."], "values": {"filled_shells": {"Gd 5d": {"electrons_per_atom": 2.2, "centre_eV": -2.95, "lower_mark_eV": -7.9, "upper_mark_eV": -0.3}, "Gd 4f": {"electrons_per_atom": 7.1, "centre_eV": -5.49, "lower_mark_eV": -5.6, "upper_mark_eV": -5.4}, "Pt 5d": {"electrons_per_atom": 9.0, "centre_eV": -4.23, "lower_mark_eV": -6.3, "upper_mark_eV": -2.2}, "Zn 3d": {"electrons_per_atom": 9.9, "centre_eV": -7.57, "lower_mark_eV": -7.7, "upper_mark_eV": -6.4}, "Si 3p": {"electrons_per_atom": 3.0, "centre_eV": -4.12, "lower_mark_eV": -6.9, "upper_mark_eV": -0.7}}, "states_at_the_fermi_level_per_eV_per_atom": 0.44, "mean_states_per_eV_per_atom_in_ranges_from_the_fermi_level": {"−1.5 to 0 eV": 0.47, "−0.3 to 0 eV": 0.5, "0 to 0.3 eV": 0.45, "0 to 1.5 eV": 0.43}, "shares_at_the_fermi_level_percent": {"Gd 5d": 30, "Pt 5d": 28, "Si 3p": 22, "Gd 4f": 2, "the rest": 18}, "states_at_the_fermi_level_per_eV_per_atom_of_its_element": {"Gd 5d": 0.65, "Gd 4f": 0.038, "Pt 5d": 0.31, "Zn 3d": 0.014, "Si 3p": 0.33}}, "structure": {"cell": {"a": 4.193, "c": 9.978}, "sites": [["Gd", "2g", 0, 0.5, 0.254], ["Pt", "1a", 0, 0, 0], ["Pt", "1b", 0.5, 0.5, 0], ["Pt", "2g", 0, 0.5, 0.635], ["Zn", "1c", 0.5, 0.5, 0.5], ["Si", "1d", 0, 0, 0.5], ["Si", "2g", 0, 0.5, 0.87]], "relaxed_in": "r²SCAN", "starting_structure": "a guess, made by putting other elements into another crystal's structure, and relaxing or resizing it with learned potentials"}, "ground_state": {"method": "r²SCAN", "program": "our DFT code", "energy_above_hull_meV_per_atom": 0, "magnetic_order": "antiferromagnetic"}, "notes_on_the_results": {"notes": ["Within 1.5 eV of the Fermi level the density of states, per eV and atom and averaged over about 0.1 eV, is highest (1.69) at the upper end of that range. Within 1.5 eV of the Fermi level it is lowest (0.30) at +0.85 eV."]}, "run_times": {"this_property": ["Our DFT code, r²SCAN single point with density of states (20 atoms, 144 k-points, 847-point k-mesh for the density of states, spin-polarised): 8.8 min on 16 vCPUs (Intel Xeon)."]}}